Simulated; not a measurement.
{"property": "XPS core-level shifts at a defect", "host": "4H-SiC", "formula": "SiC", "space_group": "P6_3mc", "defect": "Al on a site of Si next to F on a site of C", "symbol": "Al_Si–F_C(0)", "charge": 0, "series": ["Core-level shifts of F in 4H-SiC", "Core-level shifts of Al in 4H-SiC", "Core-level shifts of the host's atoms around a guest on a site of Si next to F on a site of C in 4H-SiC"], "method": "Every value is calculated by DFT, and not measured, in the plane-wave PAW program VASP 6.6.1. The cell has 160 sites, on a lattice from r²SCAN in our DFT code, with one mean-value k-point, a cutoff of 410 eV and the PAW files Al_GW, C, F and Si_GW. The start is the lowest state of this charge in an earlier search of many sites, shapes and spins, in r²SCAN and HSE06. Its relaxation is in the meta-GGA r²SCAN, as a closed shell. That state's bonds, charges and core levels are used to choose at most three atoms, within 5.5 Å of the defect. On that structure, r²SCAN, the screened hybrid HSE06 and the GGA PBEsol give each one's binding energy as the difference of two total energies (ΔSCF), without and with a whole core hole. Its electron leaves the cell, the valence electrons relax, and the atoms and the other core electrons are held. The hole has no spin, and there is no spin–orbit coupling. Such an energy holds a constant of the PAW file, so only its shift is given, from a reference in the same supercell. Our own code aligns each cell with the perfect one by its far atoms' core levels, and takes out the potential of a charged defect's images, as Kumagai and Oba's point charges (Phys. Rev. B 89, 195205) in the crystal's calculated static permittivity. Bader charges are from critic2, with the smooth valence density summed in the whole density's basins, so they can differ from all-electron ones. The warm-ups start from neutral atoms' density, which in a charged cell draws a harmless warning from VASP's mixer (BRMIX).", "definitions": "A positive shift is to a higher binding energy. It's that between two peaks of one sample, with one Fermi level, in the limit of few defects. A defect that moves the Fermi level also moves all the peaks together, which isn't counted. A charged defect's own potential is counted, with no screening by free carriers or by a nearby defect of the other sign. The initial-state part is from the Kohn–Sham core level in the ground state, and the screening part is the rest, which is negative where the electrons screen the hole better than at the reference. The final state is the one that an SCF with a closed shell reached, and there are no satellites, widths or intensities. Few atoms lie beside a dilute defect, so a shift doesn't show that its peak could be seen. A small v is a vacancy.", "lab_check": "This method missed its lab check, whose mark was a mean miss of 25%. On 36 shifts of a host's atom with one or two known bonds changed, r²SCAN's mean miss was 0.63 eV, or 56% of the measured shifts' mean size (59% in HSE06 and 52% in PBEsol). Of the 34 that were measured at 0.3 eV or more, it gave 33 the right sign and 1 almost no shift, but it gave the smaller shift of Si–H in silicon the wrong sign. All are lines of O, C, Si, Ge or As, so no metal's line was checked, and none was measured at a lone defect in a bulk crystal. They are of the same bond at a surface, at an interface or in a film, where its strain, screening and charge differ. Our shift was too large in 13 of the 14 where our defect was charged (mostly O–H), and too small in 15 of the 22 where it was neutral. On 6 shifts between two forms of a guest, mostly in heavily doped or implanted samples, r²SCAN's mean miss was 2.55 eV (89%), with every sign right. Most of that miss is from two shifts in SiO₂ between forms of opposite charge, which it made about 2.5 times too large.", "known_error": "In our tests in r²SCAN, a cell about twice as large moved 35 shifts at 16 charged defects by a mean 0.02 eV (1.5% of their mean size) and at most 0.08, and 12 shifts at 6 neutral ones by a mean 0.04 eV (6%) and at most 0.15, at a deep defect in silicon. A cutoff of 600 eV with harder PAW files for the light elements moved 20 shifts by a mean 0.01 eV (0.7%). Like atoms' core levels in the perfect cells differ by up to 0.04 eV, and mostly by under 0.01, so a shift of under 0.1 eV means little. Searching 61 defects again, with three times the random moves, found a lower state at 7 of their 183 stable charges (4%).", "notes": ["In our tests on a few gas molecules, the frozen core of this PAW file for Al put two Al 2p shifts a mean 0.15 eV (12%) off all-electron ΔSCF's in PySCF."], "lines": [{"line": "F 1s", "atom": "F1", "which": "the defect's own F", "neighbours_in_r²SCAN": "1 Si at 1.70 Å and 1 Al at 1.85 Å", "Bader_charge_in_r²SCAN_e": -0.98, "against": "the line of F_C(+1) in the same crystal", "shift_eV": {"r²SCAN": -0.51, "HSE06": -0.53, "PBEsol": -0.49}, "agreement_between_methods": "The three methods agree on the sign. They span 0.04 eV, or 8% of their mean size.", "parts_in_r²SCAN_eV": {"initial_state": -0.74, "screening": 0.23}, "alignment_and_images_included_in_r²SCAN_eV": -0.35, "reference_sites_in_r²SCAN": [{"neighbours": "2 Si at 1.79 to 1.80 Å", "Bader_charge_e": -0.99}]}, {"line": "Al 2p", "atom": "Al2", "which": "the defect's own Al", "neighbours_in_r²SCAN": "1 F at 1.85 Å and 3 C at 1.93 to 1.95 Å", "Bader_charge_in_r²SCAN_e": 2.32, "against": "the line of Al_Si(-1) in the same crystal", "shift_eV": {"r²SCAN": 1.47, "HSE06": 1.49, "PBEsol": 1.38}, "agreement_between_methods": "The three methods agree on the sign. They span 0.11 eV, or 8% of their mean size.", "parts_in_r²SCAN_eV": {"initial_state": 1.36, "screening": 0.11}, "alignment_and_images_included_in_r²SCAN_eV": 0.34, "reference_sites_in_r²SCAN": [{"neighbours": "4 C at 1.97 to 1.98 Å", "Bader_charge_e": 2.29}]}, {"line": "C 1s", "atom": "C5", "which": "the C whose bonds the defect changes most, or one of several such, which is on or near a site of its own, 1.9 Å from the nearest part of the defect", "neighbours_in_r²SCAN": "3 Si at 1.85 to 1.86 Å and 1 Al at 1.93 Å", "Bader_charge_in_r²SCAN_e": -2.78, "against": "the line of C on the same kind of site in the perfect crystal", "shift_eV": {"r²SCAN": -0.62, "HSE06": -0.63, "PBEsol": -0.58}, "shift_from_the_mean_line_of_all_its_sites_eV": {"r²SCAN": -0.59, "HSE06": -0.6, "PBEsol": -0.56}, "agreement_between_methods": "The three methods agree on the sign. They span 0.05 eV, or 8% of their mean size.", "parts_in_r²SCAN_eV": {"initial_state": -0.67, "screening": 0.05}, "alignment_and_images_included_in_r²SCAN_eV": -0.01, "reference_sites_in_r²SCAN": [{"share": 0.5, "neighbours": "4 Si at 1.88 to 1.90 Å", "Bader_charge_e": -2.73, "shift_from_the_mean_eV": -0.03}, {"is_this_atom's": true, "share": 0.5, "neighbours": "4 Si at 1.89 Å", "Bader_charge_e": -2.73, "shift_from_the_mean_eV": 0.03}]}], "structure_in_r²SCAN": {"shape": "One F lies 0.86 Å from a 4-fold site of C, with 1 Si at 1.70 Å and 1 Al at 1.85 Å. One Al lies on a 4-fold site of Si, with 1 F at 1.85 Å and 3 C at 1.93 to 1.95 Å. Those two atoms are 1.85 Å apart. The site of C that holds F is of kind 2 of 2, which has 4 Si at 1.89 Å in the perfect crystal. The site of Si that holds Al is of kind 2 of 2, which has 4 C at 1.89 to 1.90 Å in the perfect crystal.", "largest_force_eV_per_Å": 0.04, "triplet_above_the_closed_shell_at_this_structure_and_k_point_eV": 2.08, "nearest_and_most_shifted_atoms": {"columns": "atom, x, y and z (Å from the defect's middle), Bader charge (e), and initial-state shift (eV; Al 2p, C 1s, F 1s and Si 2p) from its own site in the perfect crystal, or for one of the defect's own atoms from its reference", "rows": ["F1 0.582 -0.338 -0.633 -0.98 -0.74", "Al2 -0.582 0.338 0.633 +2.32 +1.36", "Si3 1.028 -0.588 -2.257 +2.83 +0.98", "C4 -0.443 2.133 -0.059 -2.78 -0.67", "C5 -2.074 -0.674 -0.060 -2.78 -0.67", "C6 -0.401 0.233 2.576 -2.79 -0.35", "Si7 1.252 -2.375 0.733 +2.04 +0.08", "Si8 2.695 0.110 0.733 +2.03 +0.08", "C9 -0.486 -1.536 -2.625 -2.75 +0.00", "C10 1.091 1.198 -2.623 -2.75 +0.00", "Si11 -2.012 -0.636 -1.922 +2.74 -0.04", "Si12 -0.450 2.068 -1.920 +2.75 -0.04", "Si13 -1.968 2.941 0.603 +2.73 -0.16", "Si14 -3.538 0.241 0.601 +2.73 -0.14", "C15 2.612 -1.501 -2.517 -2.73 +0.46", "Si16 -1.954 -0.639 3.144 +2.74 -0.07", "C17 -0.363 -3.204 -0.005 -2.66 +0.39", "C18 2.603 1.920 -0.007 -2.67 +0.38", "Si19 2.650 -1.523 -4.449 +2.71 +0.25"]}, "references": {"Al_Si(-1)": "One Al lies on a 4-fold site of Si, with 4 C at 1.97 to 1.98 Å. The site of Si that holds Al is of kind 2 of 2, which has 4 C at 1.89 to 1.90 Å in the perfect crystal.", "F_C(+1)": "One F lies 0.86 Å from a 4-fold site of C, with 2 Si at 1.79 to 1.80 Å. The site of C that holds F is of kind 2 of 2, which has 4 Si at 1.89 Å in the perfect crystal."}, "primitive_cell_Å": ["3.0779 0.0000 0.0000", "-1.5390 2.6655 0.0000", "0.0000 0.0000 10.0772"], "supercell_matrix": [[0, 4, 0], [2, -1, -1], [-5, -2, 0]], "nearest_image_Å": 12.3}, "run_times": ["r²SCAN relaxation in VASP, with core levels and a triplet's single point, 3 runs (160 atoms): 237 to 634 s each on 16 vCPUs (AMD EPYC, Intel Xeon).", "r²SCAN relaxation of the perfect cell in VASP, with core levels and Bader charges (160 atoms): 369 s on 16 vCPUs (AMD EPYC).", "r²SCAN single point in VASP, and its Bader charges in critic2, 4 runs (160 atoms): 179 to 369 s each on 16 vCPUs (AMD EPYC, Intel Xeon).", "r²SCAN single points without a core hole and with each, in VASP, from a semilocal warm-up, 4 runs (160 atoms): 347 to 777 s each on 16 vCPUs (AMD EPYC, Intel Xeon).", "HSE06 single point without a core hole, in VASP, from a semilocal warm-up, 4 runs (160 atoms): 336 to 800 s each on 16 vCPUs (AMD EPYC, Intel Xeon).", "HSE06 single point with a core hole, in VASP, from a semilocal warm-up, 7 runs (160 atoms): 333 to 864 s each on 16 vCPUs (AMD EPYC, Intel Xeon).", "PBEsol single points without a core hole and with each, in VASP, from a semilocal warm-up, 4 runs (160 atoms): 165 to 249 s each on 16 vCPUs (AMD EPYC, Intel Xeon).", "PBEsol single point without a core hole, in VASP, from a semilocal warm-up (160 atoms): 72 s on 16 vCPUs (AMD EPYC)."]}